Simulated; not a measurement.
{"title": "Dissociative adsorption, on bare GaN(10-10): HfCl₄ dissociates at its bond to Cl", "sort": "dissociative adsorption", "process": "Steps of this sort occur in chemical vapour and atomic layer deposition. These molecules and this surface are one of many combinations that were calculated for comparison, and need not be a working process.", "equation": "HfCl₄ → HfCl₃* + Cl*", "notation": "A star marks what is bound to the surface.", "surface": "bare GaN(10-10)", "molecules": ["HfCl₄, hafnium tetrachloride"], "series": [{"series": "on several surfaces: HfCl₄ dissociates at its bond to Cl", "what_changes": "the surface", "here": "bare GaN(10-10)"}, {"series": "on bare GaN(10-10): MCl₄ dissociates at its bond to Cl", "what_changes": "the central atom M", "here": "Hf"}, {"series": "on bare GaN(10-10): HfL₄ dissociates at its bond to L", "what_changes": "the ligand L", "here": "Cl"}], "method": {"slab": "The slab was cut from the bulk crystal, with 4 bilayers and a bare, relaxed back. The lowest 2 are held. The cell has r²SCAN+rVV10's own lattice constants. For this record DFT relaxed all but the 48 held atoms of the slab's 96 (Ga₄₈N₄₈), in a periodic cell of 10.85 by 10.35 Å at 118° (0.99 nm²) that is 25 Å high.", "dft": "Plane-wave PAW DFT in our DFT code, with a cutoff of 510 eV (around which the plane waves fade out), the Γ point alone, Gaussian smearing of 0.01 eV and a dipole correction. Each gas is one molecule in a box, at the same cutoff. Structures were converged on r²SCAN+rVV10's own forces, to 0.03 eV/Å unless a doubt says otherwise, by our optimiser, in which a learned potential only chooses the next point. Each energy is then a single point with a search for lower electronic states, magnetic ones included. The values in HSE06-D3(BJ), rev-vdW-DF2, RPBE and ωB97M-V are such single points on r²SCAN+rVV10's structures, and not those methods' own minima or saddles. RPBE has no dispersion term, so can put a state that dispersion binds, as it does a large adsorbed molecule, far too high.", "search": "Paths were searched with the potential PET-MAD (PET-MAD-S 1.6, learned from r²SCAN without spin), with D3(BJ) added. From 8 choices of reacting atoms it relaxed 208 poses with the bonds half made, tried to climb from 27 of them to saddles, and drove the bonds from 20 other starts, and found 25 paths, repeats included. The choices were of these sorts: with the molecule's Hf brought to an N atom bonded to three Ga, and its Cl to a Ga atom bonded to three N, across the bond between those; with the molecule's Hf brought to an N atom bonded to three Ga, and its Cl to a Ga atom bonded to three N; with the molecule's Hf brought to an N atom bonded to four Ga, and its Cl to a Ga atom bonded to three N, across the bond between those. A second learned potential made 133 further searches for saddles and relaxed 200 poses of the adsorbed gas. The path that is given began as the second potential's proposal. 5 of the lowest paths were then tried in DFT. The record gives one that runs downhill from the gas if there is one, and otherwise the lowest, preferring those without side reactions. Each saddle has a negative curvature in DFT, and was followed down on both sides. A lower path, or another reaction altogether, may exist. Any barrier between the gas and the path's start wasn't searched for in DFT.", "zero_point_terms": "They are harmonic, from the vibrations of 13 atoms at and around the reacting bonds, with all the others held. Each is for r²SCAN+rVV10's own states, and needn't suit a method whose value is between others.", "warnings": "The optimiser's points go through the program's interface for dynamics, which can warn of a trajectory's energy whenever the search jumps to an unrelated structure. A real change of electronic state at a given structure shows against its single point, and is then listed as a doubt."}, "known_errors": ["This sort of step missed our check against measurements. Against 2 measured activation energies of water's and methanol's sticking on Si(001), with zero-point terms added, r²SCAN+rVV10 was off by 0.45 eV on average (123% of their mean size), and too low in each. On the same structures the error was 0.27 eV (74%) in HSE06-D3(BJ), 0.33 eV (92%) in rev-vdW-DF2, 0.15 eV (40%) in RPBE. An apparent activation energy of sticking is only a rough measure of the saddle's energy from the gas. No precursor was checked.", "In 97 random steps of this kind, searched with one potential, a second search with twice the tries found a path more than 0.1 eV lower, or one with no barrier, in 16, where barriers averaged 0.9 eV. Three slower ones hadn't ended, and neither search can find a mechanism that wasn't among its routes.", "On our structures, mostly of non-metals, VASP's single points repeated 133 of r²SCAN+rVV10's barriers to 0.008 eV on average (1% of their mean size), and 159 reaction energies to 0.012 eV (1%). A finer k-mesh moved such values by under 0.01 eV on average (under 1%), and by 0.17 eV at most.", "Energies are electronic ones, extrapolated to no smearing, with no zero-point, thermal or entropy terms and no spin–orbit coupling. They hold for this slab and coverage, and the slab's size wasn't varied for this case."], "reacting_bonds": {"site_and_mechanism": "with the molecule's Hf brought to an N atom bonded to three Ga, and its Cl to a Ga atom bonded to three N", "bonds_to_form": ["Hf97–N93", "Cl98–Ga89"], "bonds_to_break": ["Hf97–Cl98"]}, "outcome": "One saddle was found on the path.", "values": [{"quantity": "barrier", "definition": "The energy of the saddle less that of the adsorbed complex. The path itself starts 0.10 eV above the latter, and no barrier between those two was calculated.", "eV": {"r²SCAN+rVV10": 0.31, "HSE06-D3(BJ)": 0.34, "rev-vdW-DF2": 0.28, "RPBE": 0.09, "ωB97M-V": 0.32}, "agreement": "The slab's 4 methods with dispersion span 0.06 eV, or 19% of r²SCAN+rVV10's value.", "zero_point_term_to_add_eV": {"r²SCAN+rVV10": -0.01}}, {"quantity": "saddle's energy from the gas", "definition": "The energy of the saddle less that of the reactants apart. It's negative where the saddle lies below the gas's level.", "eV": {"r²SCAN+rVV10": -3.65, "HSE06-D3(BJ)": -4.03, "rev-vdW-DF2": -3.14, "RPBE": -1.68, "ωB97M-V": -3.84}, "agreement": "The slab's 4 methods with dispersion agree on the sign, and span 0.89 eV, or 24% of r²SCAN+rVV10's value. RPBE, without dispersion, has the same sign as r²SCAN+rVV10.", "zero_point_term_to_add_eV": {"r²SCAN+rVV10": 0.02}}, {"quantity": "reverse barrier", "definition": "The energy of the saddle less that of the path's end.", "eV": {"r²SCAN+rVV10": 0.02, "HSE06-D3(BJ)": 0.01, "rev-vdW-DF2": 0.03, "RPBE": 0.02, "ωB97M-V": 0.03}, "agreement": "The slab's 4 methods with dispersion span 0.02 eV.", "zero_point_term_to_add_eV": {"r²SCAN+rVV10": 0.0}}, {"quantity": "adsorption energy", "definition": "The energy of the adsorbed complex less that of the reactants apart. It's negative where the gas binds, before it reacts. Only places near the reacting sites were searched.", "eV": {"r²SCAN+rVV10": -3.96, "HSE06-D3(BJ)": -4.37, "rev-vdW-DF2": -3.43, "RPBE": -1.77, "ωB97M-V": -4.16}, "agreement": "The slab's 4 methods with dispersion agree on the sign, and span 0.94 eV, or 24% of r²SCAN+rVV10's value. RPBE, without dispersion, has the same sign as r²SCAN+rVV10.", "zero_point_term_to_add_eV": {"r²SCAN+rVV10": 0.03}}, {"quantity": "reaction energy", "definition": "The energy of the path's end less that of the reactants apart. It's negative where the step releases energy. The product is the minimum in which this path ends, and may not be the lowest.", "eV": {"r²SCAN+rVV10": -3.67, "HSE06-D3(BJ)": -4.04, "rev-vdW-DF2": -3.18, "RPBE": -1.7, "ωB97M-V": -3.87}, "agreement": "The slab's 4 methods with dispersion agree on the sign, and span 0.86 eV, or 23% of r²SCAN+rVV10's value. RPBE, without dispersion, has the same sign as r²SCAN+rVV10.", "zero_point_term_to_add_eV": {"r²SCAN+rVV10": 0.02}}], "rate_constants": {"about": "log₁₀ of rates in s⁻¹ over one saddle at one site, by harmonic transition-state theory. Each takes its method's energies, and r²SCAN+rVV10's quantum vibrations of the atoms that the zero-point terms cover, with those under 50 cm⁻¹ raised to that. The spread is that of the methods with dispersion. It isn't the whole error, since tunnelling, other paths, anharmonic motion and the other atoms' entropy are left out. None is given where a barrier is too low for the theory, or from a molecule that the method binds by under 3kT. They haven't been checked against measurements, and aren't rates of growth or etching.", "tables": [{"of": "From the adsorbed complex over the saddle. The molecule can desorb instead, so this doesn't rank gases by how readily they react.", "rates": [{"celsius": 100, "log10_per_second": {"r²SCAN+rVV10": 8.8, "HSE06-D3(BJ)": 8.5, "rev-vdW-DF2": 9.2, "RPBE": 11.8, "ωB97M-V": 8.7}, "spread_in_decades": 0.7}, {"celsius": 200, "log10_per_second": {"r²SCAN+rVV10": 9.7, "HSE06-D3(BJ)": 9.4, "rev-vdW-DF2": 10.0, "RPBE": 12.1, "ωB97M-V": 9.6}, "spread_in_decades": 0.6}, {"celsius": 300, "log10_per_second": {"r²SCAN+rVV10": 10.3, "HSE06-D3(BJ)": 10.1, "rev-vdW-DF2": 10.6, "RPBE": null, "ωB97M-V": 10.2}, "spread_in_decades": 0.5}, {"celsius": 400, "log10_per_second": {"r²SCAN+rVV10": 10.7, "HSE06-D3(BJ)": 10.5, "rev-vdW-DF2": 10.9, "RPBE": null, "ωB97M-V": 10.6}, "spread_in_decades": 0.4}]}, {"of": "Backwards from the path's end over the saddle.", "rates": [{"celsius": 100, "log10_per_second": {"r²SCAN+rVV10": null, "HSE06-D3(BJ)": null, "rev-vdW-DF2": 11.7, "RPBE": null, "ωB97M-V": null}}, {"celsius": 200, "log10_per_second": {"r²SCAN+rVV10": null, "HSE06-D3(BJ)": null, "rev-vdW-DF2": 11.8, "RPBE": null, "ωB97M-V": null}}, {"celsius": 300, "log10_per_second": {"r²SCAN+rVV10": null, "HSE06-D3(BJ)": null, "rev-vdW-DF2": 11.9, "RPBE": null, "ωB97M-V": null}}, {"celsius": 400, "log10_per_second": {"r²SCAN+rVV10": null, "HSE06-D3(BJ)": null, "rev-vdW-DF2": 11.9, "RPBE": null, "ωB97M-V": null}}]}]}, "notes": ["A separate search over sites and conformers found no product of this equation alone that lies more than 0.05 eV below this path's."], "states": {"about": "All of these are r²SCAN+rVV10's, unless a key names another method. An atom's number is its place in the cell, and a bonded neighbour is any atom within about 1.3 times the sum of the covalent radii, which at a saddle can be a mere contact. Energies count from the surface before the step, with any arriving gas far away. An imaginary wavenumber is from DFT's curvature along a direction that the optimiser's model gave, so its size is a lower limit. A slab's gap and edges are those of the whole thin slab at its k-points, surface states and underside included, so they aren't the material's own. Where a molecule has no bound empty level, its LUMO is a state of its box. The dipole is the whole cell's, and is positive where its positive end is on top.", "in_order": [{"state": "the surface before the step", "is": "a minimum", "bonded_neighbours_Å": {"Ga89": "N95 1.81, N83 1.90, N80 1.90", "N93": "Ga87 1.81, Ga78 1.88, Ga76 1.88"}, "bader_charges_e": {"Ga89": 1.56, "N93": -1.59}, "gap_eV": {"r²SCAN+rVV10": 1.96, "HSE06-D3(BJ)": 2.84}, "band_edges_from_the_vacuum_eV": {"r²SCAN+rVV10": {"highest_filled": -5.85, "lowest_empty": -3.89}, "HSE06-D3(BJ)": {"highest_filled": -6.27, "lowest_empty": -3.43}}, "dipole_e_Å": 0.0}, {"state": "the arriving gas", "is": "a molecule of HfCl₄", "lengths_Å": {"Hf97–Cl98": 2.3}, "bonded_neighbours_Å": {"Hf97": "Cl101 2.30, Cl98 2.30, Cl100 2.30, Cl99 2.30", "Cl98": "Hf97 2.30"}, "bader_charges_e": {"Hf97": 2.39, "Cl98": -0.6}, "homo_lumo_gap_eV": {"r²SCAN+rVV10": 5.88, "HSE06-D3(BJ)": 6.82}}, {"state": "the adsorbed complex", "is": "a minimum off the path, the lowest that was found with the gas whole, which may lie at another site", "energy_eV": -3.96, "lengths_Å": {"Hf97–Cl98": 2.64, "Hf97–N91": 2.09, "Hf97–N93": 2.1}, "bonded_neighbours_Å": {"N91": "Ga76 1.94, Ga85 1.95, Ga74 1.98, Hf97 2.09", "N93": "Ga76 1.94, Ga87 1.94, Ga78 1.98, Hf97 2.10", "Hf97": "N91 2.09, N93 2.10, Cl101 2.58, Cl100 2.58, Cl98 2.64, Cl99 2.64", "Cl98": "Ga87 2.36, Hf97 2.64"}, "bader_charges_e": {"N91": -1.65, "N93": -1.66, "Hf97": 2.43, "Cl98": -0.64, "sum over the atoms from the gas": -0.17}, "gap_eV": {"r²SCAN+rVV10": 1.95, "HSE06-D3(BJ)": 2.82}, "dipole_e_Å": -0.15, "other_bonds_since_the_reactants": "Ga85–Cl99, Ga86–Cl101, Ga87–Cl98, Ga88–Cl100 and N91–Hf97 formed"}, {"state": "the path's start", "is": "a minimum", "energy_eV": -3.86, "lengths_Å": {"Hf97–N93": 2.18, "Cl98–Ga89": 2.3, "Hf97–Cl98": 2.64}, "other_bonds_since_the_reactants": "Ga88–Cl100, Ga90–Cl99 and N95–Hf97 formed"}, {"state": "the saddle", "is": "a saddle", "energy_eV": -3.65, "lengths_Å": {"Hf97–N93": 2.14, "Cl98–Ga89": 2.18, "Hf97–Cl98": 3.45}, "angles_deg": {"Cl98–Hf97–N93": 105, "Hf97–Cl98–Ga89": 68}, "imaginary_wavenumber_per_cm": 50, "bonded_neighbours_Å": {"Ga89": "N80 1.92, N83 1.94, N95 1.96, Cl98 2.18", "N93": "Ga87 1.90, Ga78 2.01, Ga76 2.02, Hf97 2.14", "Hf97": "N93 2.14, N95 2.16, Cl101 2.32, Cl99 2.53, Cl100 2.53", "Cl98": "Ga89 2.18"}, "bader_charges_e": {"Ga89": 1.67, "N93": -1.65, "Hf97": 2.45, "Cl98": -0.64, "sum over the atoms from the gas": -0.07}, "gap_eV": {"r²SCAN+rVV10": 1.78, "HSE06-D3(BJ)": 2.65}, "dipole_e_Å": -0.38, "other_bonds_since_the_reactants": "Ga88–Cl100, Ga90–Cl99 and N95–Hf97 formed"}, {"state": "the path's end", "is": "a minimum", "energy_eV": -3.67, "lengths_Å": {"Hf97–N93": 2.13, "Cl98–Ga89": 2.19, "Hf97–Cl98": 3.9}, "bonded_neighbours_Å": {"Ga89": "N80 1.93, N83 1.95, N95 1.97, Cl98 2.19", "N93": "Ga87 1.89, Ga76 2.00, Ga78 2.01, Hf97 2.13", "Hf97": "N95 2.12, N93 2.13, Cl101 2.31, Cl100 2.53, Cl99 2.53", "Cl98": "Ga89 2.19"}, "bader_charges_e": {"Ga89": 1.67, "N93": -1.66, "Hf97": 2.44, "Cl98": -0.63, "sum over the atoms from the gas": -0.08}, "gap_eV": {"r²SCAN+rVV10": 1.75, "HSE06-D3(BJ)": 2.63}, "dipole_e_Å": -0.34, "other_bonds_since_the_reactants": "Ga88–Cl100, Ga90–Cl99 and N95–Hf97 formed"}]}, "structures": {"about": "Positions in Å of the reacting groups and the atoms that hold them, with the vacuum along +z. The slab is periodic in its plane, so two bonded atoms may be printed a cell apart. The minima and saddles are r²SCAN+rVV10's.", "the path's start": "Ga76 2.81 1.54 14.40; Ga78 5.58 3.07 14.05; N80 9.89 1.71 14.28; N83 7.14 0.19 14.15; Ga87 5.42 0.09 14.86; Ga88 2.89 4.68 15.08; Ga89 8.15 1.55 15.03; Ga90 5.68 6.17 15.07; N93 4.64 1.76 15.26; N95 7.16 3.20 15.17; Hf97 5.72 2.85 16.81; Cl98 7.57 1.00 17.19; Cl99 6.21 5.30 17.23; Cl100 3.32 3.80 17.17; Cl101 5.49 2.34 19.09", "the saddle": "Ga76 2.79 1.54 14.37; Ga78 5.59 3.07 14.00; N80 9.90 1.72 14.23; N83 7.15 0.21 14.23; Ga87 5.40 0.10 14.86; Ga88 2.88 4.68 15.06; Ga89 8.22 1.55 15.14; Ga90 5.69 6.17 15.07; N93 4.61 1.79 15.20; N95 7.13 3.18 15.18; Hf97 5.62 2.93 16.70; Cl98 8.60 1.28 17.27; Cl99 6.20 5.32 17.27; Cl100 3.30 3.82 17.21; Cl101 5.55 1.53 18.54", "the path's end": "Ga76 2.78 1.54 14.35; Ga78 5.60 3.06 13.98; N80 9.90 1.72 14.19; N83 7.16 0.23 14.27; Ga87 5.40 0.11 14.88; Ga88 2.87 4.67 15.07; Ga89 8.26 1.55 15.18; Ga90 5.69 6.18 15.07; N93 4.59 1.80 15.17; N95 7.12 3.17 15.21; Hf97 5.57 2.98 16.64; Cl98 9.11 1.43 17.20; Cl99 6.16 5.36 17.28; Cl100 3.26 3.79 17.24; Cl101 5.91 1.40 18.29"}, "run_times": ["search for the step's paths with the learned potential PET-MAD and D3(BJ) (101 atoms): 3,755 s on 16 vCPUs (AMD EPYC).", "first guesses at the step's saddles with the learned potential PET-MAD and D3(BJ) (101 atoms): 383 s on 16 vCPUs (AMD EPYC).", "searches for saddles and their ends with a learned potential, and not DFT, 3 runs (101 atoms): 34 to 100 s each on one shared H100.", "turning groups about their bonds, with no energies: 2 s on 4 vCPUs (AMD EPYC).", "relaxations with a learned potential, and not DFT, 2 runs (101 atoms): 26 to 50 s each on one shared H100.", "checks of the proposed structures with the learned potential PET-MAD and D3(BJ), 2 runs (101 atoms): 11 to 509 s each on 8 vCPUs (AMD EPYC).", "r²SCAN+rVV10 relaxation in our DFT code, with the learned potential PET-MAD choosing the steps, 6 runs (96 to 101 atoms): 42 to 65 s each on 16 vCPUs (AMD EPYC).", "r²SCAN+rVV10 single point in our DFT code, with a search for lower electronic states, 9 runs (96 to 101 atoms): 50 to 208 s each on 16 vCPUs (AMD EPYC, Intel Xeon).", "r²SCAN+rVV10 relaxation of a molecule in our DFT code, with the learned potential PET-MAD choosing the steps (5 atoms): 16 s on 8 vCPUs (AMD EPYC).", "r²SCAN+rVV10 single point of a molecule in our DFT code, with a search for lower electronic states (5 atoms): 28 s on 8 vCPUs (AMD EPYC).", "r²SCAN+rVV10 search for saddles and their ends in our DFT code, with the learned potential PET-MAD choosing the steps (101 atoms): 702 s on 16 vCPUs (AMD EPYC).", "search for the lowest product with the learned potential PET-MAD and D3(BJ) (101 atoms): 210 s on 16 vCPUs (AMD EPYC).", "rev-vdW-DF2 single point of a molecule in our DFT code, with a search for lower electronic states (5 atoms): 20 s on 8 vCPUs (AMD EPYC).", "RPBE single point of a molecule in our DFT code, with a search for lower electronic states (5 atoms): 10 s on 8 vCPUs (AMD EPYC).", "HSE06-D3(BJ) single point of a molecule in our DFT code, with a search for lower electronic states (5 atoms): 24 s on 8 vCPUs (AMD EPYC).", "ωB97M-V single point of a molecule in our DFT code, with a search for lower electronic states (5 atoms): 48 s on 8 vCPUs (AMD EPYC).", "rev-vdW-DF2 single point in our DFT code, with a search for lower electronic states (96 atoms): 40 s on 16 vCPUs (AMD EPYC).", "RPBE single point in our DFT code, with a search for lower electronic states (96 atoms): 20 s on 16 vCPUs (AMD EPYC).", "HSE06-D3(BJ) single point in our DFT code, with a search for lower electronic states (96 atoms): 11 s on one H200.", "ωB97M-V single point in our DFT code, with a search for lower electronic states (96 atoms): 16 s on one H200.", "rev-vdW-DF2 single points on 3 structures in our DFT code, with a search for lower electronic states (101 atoms): 141 s on 16 vCPUs (AMD EPYC).", "RPBE single points on 3 structures in our DFT code, with a search for lower electronic states (101 atoms): 105 s on 16 vCPUs (AMD EPYC).", "HSE06-D3(BJ) single points on 3 structures in our DFT code, with a search for lower electronic states (101 atoms): 34 s on one H200.", "ωB97M-V single points on 3 structures in our DFT code, with a search for lower electronic states (101 atoms): 52 s on one H200.", "r²SCAN+rVV10 force constants by finite differences in our DFT code, 4 runs (96 to 101 atoms): 295 to 602 s each on 16 vCPUs (AMD EPYC, Intel Xeon).", "r²SCAN+rVV10 force constants by finite differences in our DFT code (5 atoms): 83 s on 8 vCPUs (AMD EPYC)."]}